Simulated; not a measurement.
{"material": "amorphous SiO₂/largely crystalline HfO₂ with an oxide layer of 75% Sc and 25% Ga", "family": "dipole layers between amorphous silica and largely crystalline hafnia", "design": {"dopant": "Ga", "codopant": "Sc", "share": 75}, "added_cations_1e14_per_cm2": {"Ga": 1.81, "Sc": 5.44}, "method": "Learned potentials made this structure. NEP89 quenched the two films, and PET-MAD relaxed them, and then, with every mass set to 25 u, melted the middle of the stack at 5000 K, held it at 3200 K for 4.5 ps, cooled it to 1400 K in 9 ps and then to 100 K, and relaxed it. r²SCAN at 500 eV (PAW, Γ point, dipole correction) then relaxed it for up to 12 steps, towards 0.12 eV/Å. Atoms tagged 0 stayed where the potentials put them, and those tagged 2 moved as one body. The undoped stacks' and crystalline oxides' values were calculated beforehand in the DFT code, with the same PAW files. A threshold shift is the vacuum step of a blank, which is the same stack with a layer of HfO₂, less this stack's.", "check_against_measurements": "This method missed its check: for six elements, differences between mean shifts were 0.32 V off, where 0.25 was allowed and predicting no change gives 0.44. That supports a large change's direction, and not its size. The other quantities are unchecked. No measured shift was compared for Ga. Measured with Sc alone, in other stacks: −0.05 V for a whole film of its oxide, with fixed charge taken out (Adachi et al., ECS Transactions 11(4), 157, 2007).", "limits": "There is no silicon channel, gate metal or fixed charge, and the layer was put at the interface by hand. The potentials have no explicit long-range electrostatics. PET-MAD's energies favour large dipoles more than r²SCAN's do, so it probably exaggerates differences between layers. The slab's free faces can set its gap. The melt's height is fixed by an assumed volume for each oxide, which the added thickness mostly repeats.", "note": "This is one small glass. Its step scatters from glass to glass by 0.6 to 1.2 V, depending on the layer, so only the mean of many is a prediction. A state's shares are as the DFT code divides it among the atoms, and another division would give other shares.", "zero_of_the_shifts": "The blank only adds HfO₂ to HfO₂, which should shift nothing, yet its vacuum step lies 0.26 ± 0.05 V from that of the stack with no layer, for an unknown cause. So the zero of these shifts is unsure by about that much, and those from the blank were mostly more negative than the measured ones. This layer's mean shift is negative from the blank and positive from the stack with no layer, so the calculation doesn't show which way it moves a threshold.", "threshold_shift_of_all_cells_V": {"mean": -0.206, "standard_error": 0.065, "cells": 125, "mean_from_the_stack_with_no_layer": 0.062}, "r2SCAN": {"vacuum_step_hafnia_less_silica_eV": -0.892, "slab_gap_eV": 3.807, "highest_filled_state_shares": {"Si": 0.0, "O": 0.94, "Hf": 0.03, "Ga": 0.0, "Sc": 0.03}, "lowest_empty_state_shares": {"Si": 0.29, "O": 0.54, "Hf": 0.03, "Ga": 0.12, "Sc": 0.02}, "threshold_shift_V": -0.635, "largest_force_left_eV_per_angstrom": 0.303, "dopants": {"Ga": {"effective_coordination_number": 3.66, "oxygen_bond_angstrom": 1.842, "share_of_its_oxygens_on_Si": 0.5, "share_of_its_oxygens_on_Hf": 0.62}, "Sc": {"effective_coordination_number": 5.29, "oxygen_bond_angstrom": 2.113, "share_of_its_oxygens_on_Si": 0.18, "share_of_its_oxygens_on_Hf": 0.89}}, "Si_O_Si_bridges": 42, "oxygens_on_one_Si": 12, "O_O_bonds": 0}, "structure_from_the_learned_potentials": {"cell_angstrom": [10.5, 10.5, 29.0], "elements": "Si O O O O O O O O O Si O Si O O Si Si Si O O O O Si O O O O O Si O O Si O O O Si Si O O O O O O O O Si O Si O O Si Si Si O Si Si Si Si O O Si O O Si O O O Si O O Si O O O Hf Hf Hf O O Hf Hf O O O O Hf O O O Hf O O Hf O O O Hf O O Hf Hf Hf O Hf O O O O Hf O Hf O O O Hf Hf O O O O Hf O Hf O Hf O O O O Hf O O O O O O O Hf O O O O Hf Hf Ga O O O O O Sc Sc O Sc Sc O O Sc O O O Ga Sc O", "tags": "10111111100010110000100100100100111111000100100010111111100011001100011121121111111122221112121212122121122122222111212221212212122211211121122211111111111111111111", "positions_angstrom": [[5.801, 3.75, 11.49], [1.604, 3.578, 8.737], [8.997, 1.775, 9.592], [0.242, 3.012, 13.979], [6.19, 3.955, 13.02], [8.248, 9.838, 10.109], [8.5, 1.156, 12.045], [5.675, 5.196, 10.764], [6.996, 9.624, 12.51], [5.848, 6.997, 9.1], [1.526, 3.075, 7.204], [8.261, 9.441, 5.472], [8.436, 2.379, 10.988], [1.726, 1.472, 7.138], [9.585, 9.212, 12.336], [4.026, 3.665, 15.926], [8.939, 3.014, 6.119], [4.393, 4.19, 7.146], [9.164, 0.213, 7.596], [5.529, 4.785, 6.087], [3.265, 0.705, 10.43], [5.599, 0.946, 6.301], [9.341, 0.075, 5.978], [9.931, 8.074, 15.435], [7.541, 5.536, 7.657], [2.897, 3.779, 6.54], [1.573, 4.591, 12.854], [0.413, 10.182, 5.716], [8.28, 0.438, 8.916], [3.554, 4.072, 17.456], [4.138, 5.215, 8.378], [7.196, 8.347, 6.105], [0.417, 5.409, 10.062], [4.604, 9.063, 13.473], [0.315, 8.012, 9.928], [0.152, 1.726, 15.055], [1.602, 8.135, 8.946], [9.978, 2.274, 16.381], [1.435, 9.415, 7.956], [3.192, 10.084, 6.068], [8.231, 4.339, 5.415], [9.227, 3.636, 11.598], [5.116, 2.912, 7.841], [6.744, 0.899, 8.631], [8.504, 6.722, 9.759], [7.1, 5.345, 6.097], [7.702, 2.66, 7.142], [7.386, 6.855, 8.601], [2.922, 8.568, 9.796], [7.171, 6.848, 5.417], [1.84, 5.247, 9.301], [4.707, 5.911, 9.716], [3.726, 1.675, 11.664], [6.91, 2.862, 10.734], [3.936, 9.842, 9.795], [8.378, 10.054, 11.753], [5.413, 9.856, 12.346], [1.708, 10.411, 6.7], [7.702, 8.119, 7.634], [9.097, 1.572, 5.327], [1.924, 3.12, 13.748], [0.822, 4.13, 18.327], [4.488, 10.1, 8.297], [6.295, 1.896, 7.439], [1.815, 6.618, 8.308], [2.478, 2.079, 12.628], [5.653, 8.899, 6.122], [4.717, 10.113, 6.688], [10.487, 3.394, 6.63], [10.114, 0.373, 14.492], [9.978, 6.706, 10.447], [3.114, 5.764, 10.382], [4.745, 5.931, 23.673], [8.807, 2.765, 19.22], [5.378, 9.537, 18.205], [6.184, 9.434, 22.146], [1.513, 7.277, 15.953], [3.642, 2.551, 19.674], [8.204, 5.777, 17.75], [7.752, 0.884, 19.56], [2.486, 4.248, 19.423], [4.356, 2.091, 16.05], [6.428, 2.422, 20.051], [6.082, 7.653, 17.973], [2.303, 5.933, 23.622], [0.934, 2.433, 22.141], [9.996, 9.433, 23.673], [5.069, 0.684, 21.855], [1.807, 9.355, 15.789], [2.602, 0.718, 19.605], [9.314, 8.081, 18.54], [10.318, 7.683, 21.858], [3.024, 0.406, 16.268], [5.07, 7.682, 21.86], [2.964, 3.978, 14.714], [10.319, 4.184, 21.857], [4.834, 7.821, 14.986], [2.303, 2.433, 23.614], [6.321, 5.941, 20.035], [8.85, 4.181, 23.25], [6.187, 2.433, 22.151], [7.598, 4.388, 19.491], [9.996, 5.932, 23.673], [7.656, 7.428, 19.453], [3.882, 9.163, 19.532], [5.069, 4.182, 21.859], [2.345, 0.68, 21.659], [9.497, 0.405, 18.715], [0.935, 5.934, 22.147], [2.304, 9.436, 23.62], [3.597, 4.18, 23.247], [7.554, 2.435, 23.629], [7.597, 4.178, 21.666], [3.536, 6.868, 16.226], [10.482, 2.269, 18.286], [9.85, 4.78, 12.99], [7.597, 0.688, 21.666], [1.172, 2.222, 20.016], [7.596, 7.682, 21.665], [4.744, 9.432, 23.67], [3.597, 0.681, 23.244], [6.512, 0.747, 18.013], [6.184, 5.931, 22.149], [4.898, 0.904, 12.482], [3.598, 7.681, 23.248], [7.554, 9.436, 23.62], [6.805, 9.434, 19.876], [2.347, 4.184, 21.66], [1.387, 7.664, 18.007], [8.849, 7.682, 23.249], [9.998, 2.431, 23.67], [10.318, 0.682, 21.855], [0.138, 5.879, 16.404], [4.495, 6.284, 13.553], [4.745, 2.43, 23.673], [1.269, 9.482, 19.949], [3.963, 0.62, 18.085], [2.577, 7.616, 19.626], [7.554, 5.934, 23.622], [5.304, 4.647, 15.72], [1.264, 5.976, 20.065], [2.347, 7.682, 21.664], [0.934, 9.433, 22.145], [8.85, 0.682, 23.249], [6.296, 5.266, 14.244], [1.51, 0.743, 17.798], [6.141, 4.106, 18.121], [8.413, 5.177, 14.319], [9.812, 6.498, 12.039], [1.702, 7.255, 13.906], [5.098, 5.754, 17.701], [8.714, 6.481, 15.883], [4.616, 9.493, 16.26], [0.16, 9.087, 13.934], [5.152, 2.393, 18.309], [3.668, 5.977, 19.184], [1.838, 1.722, 15.095], [10.286, 6.044, 18.492], [8.952, 5.856, 20.04], [6.615, 6.938, 15.12], [5.095, 9.393, 10.817], [2.776, 5.943, 13.212], [0.196, 9.417, 18.159], [4.348, 3.078, 11.186]]}, "structure_after_r2SCAN": {"cell_angstrom": [10.5, 10.5, 29.0], "elements": "Si O O O O O O O O O Si O Si O O Si Si Si O O O O Si O O O O O Si O O Si O O O Si Si O O O O O O O O Si O Si O O Si Si Si O Si Si Si Si O O Si O O Si O O O Si O O Si O O O Hf Hf Hf O O Hf Hf O O O O Hf O O O Hf O O Hf O O O Hf O O Hf Hf Hf O Hf O O O O Hf O Hf O O O Hf Hf O O O O Hf O Hf O Hf O O O O Hf O O O O O O O Hf O O O O Hf Hf Ga O O O O O Sc Sc O Sc Sc O O Sc O O O Ga Sc O", "tags": "10111111100010110000100100100100111111000100100010111111100011001100011121121111111122221112121212122121122122222111212221212212122211211121122211111111111111111111", "positions_angstrom": [[5.845, 3.634, 11.416], [1.604, 3.578, 8.737], [9.056, 1.733, 9.587], [0.407, 2.8, 13.9], [6.196, 3.769, 12.949], [8.256, 9.79, 10.053], [8.55, 1.039, 12.017], [5.698, 5.088, 10.696], [7.084, 9.466, 12.457], [5.848, 6.997, 9.1], [1.526, 3.075, 7.204], [8.261, 9.441, 5.472], [8.505, 2.298, 11.003], [1.726, 1.472, 7.138], [9.662, 9.034, 12.177], [4.182, 3.229, 15.707], [8.939, 3.014, 6.119], [4.393, 4.19, 7.146], [9.164, 0.213, 7.596], [5.529, 4.785, 6.087], [3.304, 0.553, 10.384], [5.599, 0.946, 6.301], [9.341, 0.075, 5.978], [10.137, 7.911, 15.497], [7.541, 5.536, 7.657], [2.897, 3.779, 6.54], [1.691, 4.312, 12.612], [0.413, 10.182, 5.716], [8.28, 0.438, 8.916], [3.679, 3.585, 17.234], [4.138, 5.215, 8.378], [7.196, 8.347, 6.105], [0.407, 5.383, 10.072], [4.677, 8.92, 13.393], [0.335, 7.948, 9.922], [0.304, 1.425, 14.87], [1.595, 8.1, 8.914], [10.014, 1.862, 16.177], [1.435, 9.415, 7.956], [3.192, 10.084, 6.068], [8.231, 4.339, 5.415], [9.312, 3.522, 11.654], [5.116, 2.912, 7.841], [6.744, 0.899, 8.631], [8.499, 6.714, 9.753], [7.1, 5.345, 6.097], [7.702, 2.66, 7.142], [7.386, 6.855, 8.601], [2.962, 8.446, 9.727], [7.171, 6.848, 5.417], [1.798, 5.217, 9.279], [4.75, 5.883, 9.71], [3.833, 1.513, 11.581], [7.001, 2.81, 10.67], [3.986, 9.712, 9.771], [8.448, 9.936, 11.7], [5.505, 9.702, 12.285], [1.708, 10.411, 6.7], [7.702, 8.119, 7.634], [9.097, 1.572, 5.327], [2.045, 2.923, 13.567], [0.936, 3.532, 18.033], [4.488, 10.1, 8.297], [6.295, 1.896, 7.439], [1.802, 6.566, 8.282], [2.563, 1.817, 12.518], [5.653, 8.899, 6.122], [4.717, 10.113, 6.688], [10.487, 3.394, 6.63], [10.247, 0.106, 14.233], [9.95, 6.675, 10.474], [3.092, 5.72, 10.423], [4.856, 5.325, 23.384], [8.937, 2.129, 19.032], [5.466, 8.959, 17.921], [6.295, 8.828, 21.857], [1.677, 6.815, 15.603], [3.706, 1.961, 19.384], [8.332, 5.045, 17.466], [7.849, 0.279, 19.278], [2.606, 3.674, 19.138], [4.508, 1.645, 15.8], [6.529, 1.812, 19.772], [6.235, 7.08, 17.716], [2.414, 5.327, 23.332], [1.044, 1.827, 21.852], [10.107, 8.827, 23.383], [5.18, 0.078, 21.566], [2.027, 8.887, 15.288], [2.644, 0.07, 19.295], [9.28, 7.384, 17.99], [10.429, 7.077, 21.569], [3.164, -0.067, 15.957], [5.181, 7.076, 21.57], [3.102, 3.635, 14.561], [10.43, 3.578, 21.568], [4.909, 7.358, 14.642], [2.414, 1.828, 23.325], [6.434, 5.344, 19.715], [8.96, 3.576, 22.96], [6.298, 1.827, 21.862], [7.742, 3.771, 19.195], [10.107, 5.326, 23.383], [7.758, 6.844, 19.21], [3.959, 8.58, 19.241], [5.18, 3.576, 21.569], [2.456, 0.075, 21.37], [9.548, -0.232, 18.349], [1.046, 5.328, 21.857], [2.414, 8.831, 23.33], [3.708, 3.575, 22.958], [7.665, 1.83, 23.339], [7.708, 3.572, 21.376], [3.618, 6.423, 15.921], [10.575, 1.634, 18.037], [10.048, 4.653, 12.996], [7.708, 0.082, 21.376], [1.255, 1.603, 19.734], [7.707, 7.077, 21.376], [4.855, 8.826, 23.381], [3.708, 0.075, 22.955], [6.601, 0.148, 17.748], [6.294, 5.326, 21.859], [5.04, 0.771, 12.365], [3.709, 7.075, 22.959], [7.665, 8.83, 23.33], [6.92, 8.834, 19.619], [2.458, 3.578, 21.371], [1.458, 7.121, 17.658], [8.96, 7.076, 22.959], [10.108, 1.826, 23.38], [10.429, 0.076, 21.565], [0.206, 5.473, 15.996], [4.333, 6.195, 13.122], [4.856, 1.824, 23.384], [1.327, 8.866, 19.642], [4.04, 0.059, 17.808], [2.594, 7.084, 19.329], [7.665, 5.328, 23.332], [5.448, 4.257, 15.561], [1.338, 5.404, 19.758], [2.458, 7.076, 21.375], [1.045, 8.827, 21.856], [8.961, 0.076, 22.96], [6.719, 4.784, 14.314], [1.568, 0.109, 17.475], [6.242, 3.504, 17.889], [8.585, 4.824, 14.338], [9.746, 6.364, 12.039], [1.499, 6.863, 13.522], [5.248, 5.211, 17.594], [8.813, 6.273, 15.914], [4.738, 8.96, 16.034], [0.268, 8.801, 13.793], [5.239, 1.799, 18.058], [3.75, 5.445, 18.968], [1.951, 1.348, 14.992], [10.425, 5.386, 18.179], [9.08, 5.292, 19.744], [6.738, 6.579, 14.881], [5.153, 9.229, 10.758], [2.719, 5.855, 12.518], [0.145, 8.781, 17.581], [4.408, 2.938, 11.092]]}, "run_times": ["melt and quench of 2 cells with the learned potential PET-MAD, 64 runs (164 atoms): 4,152 to 5,146 s each on 4 vCPUs (AMD EPYC).", "r²SCAN relaxation, 127 runs (164 atoms): 97 to 1,127 s each on 16 vCPUs (AMD EPYC, Intel Xeon).", "HSE06 single point, 4 runs (164 atoms): 407 to 981 s each on 16 vCPUs (AMD EPYC, Intel Xeon)."]}